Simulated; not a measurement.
{"property": "segregation of a dopant, solute or vacancy to a planar fault", "host": "Ag", "host_structure": "fcc", "fault": "intrinsic stacking fault on (1 1 1)", "guest": "Sc on a site of Ag", "series": ["Guests on sites of Ag at the intrinsic stacking fault on (1 1 1) in fcc Ag"], "definition": "A segregation energy is that of the cell with the guest at a site, less that with it at the reference, 13.1 Å from the fault's middle. A negative one means that the fault binds the guest.", "method": "r²SCAN in VASP 6.6.1, with plane waves and PAW, in a fixed periodic cell of 132 sites, in which the faults lie 26 Å apart and the guest 10.1 Å from its images. The learned potential PET-MAD, which knows no charge, relaxed 15 starts, with the guest or its neighbours pushed off each site. r²SCAN relaxed every atom, from each ideal site, with no shake to break a start's symmetry. It took the PAW files Ag and Sc_sv, and our own optimiser moved the atoms. Any Bader charges are critic2's, on VASP's grid, and any moments are within the PAW spheres. The plane waves had a cutoff of 350 eV, with Gaussian smearing of 0.2 eV, and energies are taken to zero width. It was relaxed on 4×4×1 k-points, and its energy is on 6×6×2. Each final structure was run with and without spin, on the coarser mesh, and the lower state kept. PBEsol and RPBE repeated the main sites as single points on r²SCAN's structures, at 350 and 350 eV. The structures were scaled by 0.987 for PBEsol and 1.026 for RPBE, which brings the pure host to that functional's own volume. There is no spin–orbit coupling, and no vibration or temperature. Neighbours are listed out to 3.54 Å, or to 1.22 times the nearest one's distance if that is more. The clean fault's and the perfect crystal's values are from smaller cells, with their own meshes and cutoffs.", "known_errors": "No segregation energy has been checked directly. The changes that they imply in an intrinsic fault's energy missed their check against four measured alloys of Cu and Ag, with 5 to 10% of solute: all fell, as measured, but the median error was 75% (8 mJ/m²), and the three of Cu fell too far. Wider or longer cells, or denser k-meshes, moved the energies of ten substitutional solutes in nonmagnetic elemental metals by 0.005 eV (5%) on average, and at most by 0.02. Larger cells weren't tried in compounds. A search with three times the starts and no symmetry changed one of 13 cases drawn at random, none of them an interstitial, by over 0.01 eV. That was Ni in TiN, by 0.06, which can leave its site in several directions. A metal's expansion is an estimate, corrected by the finer mesh's stress and a guessed stiffness, and can differ by 0.05 Å from its relaxed structure's. Any checks and tests that are quoted were made in another program, our DFT code, on like cells. On six nonmagnetic solutes in metals, the two programs' segregation energies differed on average by 0.005 eV (6%) in r²SCAN, and 0.006 (9%) in PBEsol and RPBE.", "segregation_energy_on_the_site_nearest_the_fault's_middle_eV": {"r2SCAN": 0.006, "PBEsol": 0.006, "RPBE": 0.005}, "agreement": "Every method is within 0.01 of zero.", "lowest_site_near_the_fault": {"height_ang": -3.57, "segregation_energy_eV": {"r2SCAN": 0.0, "PBEsol": -0.001, "RPBE": -0.002}}, "sites": [{"height_ang": -1.19, "segregation_energy_eV": {"r2SCAN": 0.006, "PBEsol": 0.006, "RPBE": 0.005}, "r2SCAN": {"without_the_guest": {"stacking": "hexagonal", "neighbours_ang": "9 Ag at 2.905, 3 Ag at 2.912"}, "neighbours_ang": "6 Ag at 2.921, 6 Ag at 2.935", "move_off_the_site_ang": 0.0, "bader_charge_e": 1.6, "segregation_on_the_coarser_mesh_eV": 0.02}}, {"height_ang": -3.57, "segregation_energy_eV": {"r2SCAN": 0.0, "PBEsol": -0.001, "RPBE": -0.002}, "r2SCAN": {"without_the_guest": {"stacking": "cubic", "neighbours_ang": "12 Ag at 2.905"}, "neighbours_ang": "6 Ag at 2.918, 6 Ag at 2.928", "move_off_the_site_ang": 0.0, "bader_charge_e": 1.6, "segregation_on_the_coarser_mesh_eV": 0.004}}, {"height_ang": -5.94, "segregation_energy_eV": {"r2SCAN": 0.005}, "r2SCAN": {"without_the_guest": {"stacking": "cubic", "neighbours_ang": "12 Ag at 2.904"}, "neighbours_ang": "6 Ag at 2.918, 6 Ag at 2.927", "move_off_the_site_ang": 0.0, "bader_charge_e": 1.6, "segregation_on_the_coarser_mesh_eV": 0.007}}, {"height_ang": -10.68, "segregation_energy_eV": {"r2SCAN": 0.002}, "r2SCAN": {"without_the_guest": {"stacking": "cubic", "neighbours_ang": "12 Ag at 2.904"}, "neighbours_ang": "6 Ag at 2.919, 6 Ag at 2.930", "move_off_the_site_ang": 0.0, "bader_charge_e": 1.6, "segregation_on_the_coarser_mesh_eV": 0.001}}, {"height_ang": -13.05, "role": "the reference", "stands_at_eV": 0.0, "r2SCAN": {"without_the_guest": {"stacking": "cubic", "neighbours_ang": "12 Ag at 2.904"}, "neighbours_ang": "6 Ag at 2.919, 6 Ag at 2.930", "move_off_the_site_ang": 0.0, "bader_charge_e": 1.6}}], "change_in_the_fault's_energy_for_each_percent_of_those_sites_mJ_per_m2": {"about": "It's an estimate for dilute guests spread at random, with no segregation. One part sums the energies on the 6 atomic planes of Ag nearest the fault, and is uncertain by about 0.7, from the reference alone. The other is from the clean fault's energies in our DFT code under biaxial strains of ±2%, as each per cent changes the lattice by +0.073%, taken as alike along all axes.", "r2SCAN": 0.7, "its_parts": {"from_the_sites": 0.5, "from_the_lattice": 0.2}}, "relaxation_volume_at_the_reference_from_the_cell's_pressure_r2SCAN_ang3": 3.8, "clean_fault_r2SCAN": {"energy_mJ_per_m2": 19.3, "expansion_along_the_normal_ang": 0.02, "volume_for_each_site_ang3": 17.33}, "perfect_crystal_r2SCAN": {"space_group": "Fm-3m (225)", "unstrained_cell_to_which_the_indices_refer": {"a_ang": 4.106, "b_ang": 4.106, "c_ang": 4.106, "alpha": 90.0, "beta": 90.0, "gamma": 90.0}, "bulk_modulus_at_fixed_shape_and_sites_GPa": 103}, "structures_r2SCAN": {"about": "The atoms are those nearest the guest, in Å from it, with z along the fault's normal.", "cell_ang": [[8.711, -5.029, 0.0], [0.0, 10.058, 0.0], [0.0, 0.0, 26.105]], "at_a_height_of_-1.19_ang": ["Sc 0.000 0.000 0.000", "Ag 1.470 2.524 -0.003", "Ag 2.921 0.011 -0.003", "Ag -1.451 -2.535 -0.003", "Ag 1.451 -2.535 -0.003", "Ag -2.921 0.011 -0.003", "Ag -1.470 2.524 -0.003", "Ag 1.462 0.844 -2.401", "Ag 1.464 0.845 2.399", "Ag 0.000 -1.688 -2.401", "Ag 0.000 -1.690 2.399", "Ag -1.462 0.844 -2.401", "Ag -1.464 0.845 2.399", "Ag -2.889 -1.668 -2.375", "Ag -2.888 -1.667 2.376", "Ag 2.889 -1.668 -2.375", "Ag 2.888 -1.667 2.376", "Ag 0.000 3.336 -2.375", "Ag 0.000 3.335 2.376", "Ag 0.000 0.000 4.762", "Ag -4.348 -2.510 -0.002", "Ag 0.000 5.020 -0.002", "Ag 4.348 -2.510 -0.002", "Ag 1.450 -4.203 2.387", "Ag -2.915 3.357 2.387", "Ag 1.448 -4.204 -2.389", "Ag -2.917 3.356 -2.389", "Ag -1.452 -0.839 -4.765", "Ag 0.000 1.677 -4.765", "Ag 1.452 -0.839 -4.765"], "at_the_reference": ["Sc 0.000 0.000 0.000", "Ag 1.460 2.528 0.000", "Ag 2.919 0.000 0.000", "Ag -1.460 -2.528 0.000", "Ag 1.460 -2.528 0.000", "Ag -2.919 0.000 0.000", "Ag -1.460 2.528 0.000", "Ag 1.464 0.845 -2.393", "Ag -1.464 -0.845 2.393", "Ag 1.464 -0.845 2.393", "Ag 0.000 -1.690 -2.393", "Ag 0.000 1.690 2.393", "Ag -1.464 0.845 -2.393", "Ag 2.894 1.671 2.374", "Ag -2.894 -1.671 -2.374", "Ag 0.000 -3.341 2.374", "Ag 2.894 -1.671 -2.374", "Ag -2.894 1.671 2.374", "Ag 0.000 3.341 -2.374", "Ag 0.000 5.029 0.000", "Ag -4.355 2.515 0.000", "Ag 2.913 -3.356 2.380", "Ag 1.450 -4.201 -2.380", "Ag -1.450 4.201 2.380", "Ag -2.913 3.356 -2.380", "Ag 1.452 0.838 4.756", "Ag -1.452 -0.838 -4.756", "Ag 0.000 -1.677 4.756", "Ag 1.452 -0.838 -4.756", "Ag -1.452 0.838 4.756"]}, "run_times": ["r²SCAN relaxation of the perfect crystal, in VASP (1 atoms): 360 s on 16 vCPUs (AMD EPYC).", "r²SCAN relaxation of a fault, with single points of it and of the perfect crystal, in VASP (11 atoms): 1,872 s on 32 vCPUs (AMD EPYC).", "a search of a guest's sites and forms on the learned potential PET-MAD (132 atoms): 39 s on 16 vCPUs (AMD EPYC).", "r²SCAN runs of the wide cell without a guest, in VASP, 2 runs (132 atoms): 3,288 to 11,358 s each on 32 vCPUs (AMD EPYC, Intel Xeon).", "r²SCAN relaxation and single point of a guest at one site, in VASP, 5 runs (132 atoms): 6,091 to 12,007 s each on 32 vCPUs (AMD EPYC, Intel Xeon).", "PBEsol search for the perfect crystal's volume, in VASP (1 atoms): 79 s on 16 vCPUs (AMD EPYC).", "PBEsol single points on r²SCAN's structures, in VASP, 3 runs (132 atoms): 2,832 to 3,133 s each on 32 vCPUs (AMD EPYC, Intel Xeon).", "RPBE search for the perfect crystal's volume, in VASP (1 atoms): 108 s on 16 vCPUs (AMD EPYC).", "RPBE single points on r²SCAN's structures, in VASP, 3 runs (132 atoms): 4,226 to 7,432 s each on 32 vCPUs (AMD EPYC, Intel Xeon)."]}